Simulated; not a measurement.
{"formula": "La2Ni4PtGe3", "space_group": "P-4m2", "property": "orbital make-up of the electronic states", "method": {"name": "r²SCAN, with Löwdin's projections of the states", "program": "our DFT code", "known_error": "In our tests on 61 crystals, our DFT code and VASP agreed within 0.05 eV on a centre and 1 point on a share nine times in ten, but another choice of orbitals often changes a share by 10 to 60% of itself, and typically moves a centre by 0.1 eV, or by 0.3 for an early metal's d and 0.7 for a metal's p."}, "notes": ["Our DFT code projects the states on free atoms' orbitals, made orthogonal by Löwdin's method, and our own script averages over energy, so counts and shares are approximate.", "A shell's centre is the mean energy of the middle 80% of its filled states, over all its element's atoms, and its marks are the means around their 10% and 90% points. Its count includes its share of the bonds, so a formally empty shell has one too.", "Energies are from the Fermi level, and states are counted down to −12 eV, or −17 for La 5d, Ge 4s and Ge 4p. A shell may have gaps between its marks, so its centre is a mean and needn't be a level. Weight in a distant band can pull a mark far out, and the centre too.", "Densities of states are of both spins, and are converged to about 5%, except beside narrow peaks and in dips. Those at the Fermi level are averaged over about 0.1 eV, so beside a steep edge they take in its tail.", "The rest of the states lies in shells that aren't named, such as most elements' outer s, or in no orbital, as between the atoms. Most metals' empty p shells aren't projected on, so their neighbours' counts and shares take in part of that weight.", "The d shell of La is wide enough to take in part of the neighbours' states, so its weight in the filled states and at the Fermi level can be too high.", "The f shell of La is empty in the free atom, so its count is mixed in from other states, and its weight in the filled states and at the Fermi level depends much on the projection.", "These states are calculated without spin–orbit coupling, which would split Pt 5d."], "values": {"filled_shells": {"La 5d": {"electrons_per_atom": 2.2, "centre_eV": -2.87, "lower_mark_eV": -7.8, "upper_mark_eV": -0.4}, "La 4f": {"electrons_per_atom": 0.2, "centre_eV": -1.97, "lower_mark_eV": -4.8, "upper_mark_eV": -0.3}, "Ni 3d": {"electrons_per_atom": 8.9, "centre_eV": -1.87, "lower_mark_eV": -3.4, "upper_mark_eV": -0.7}, "Pt 5d": {"electrons_per_atom": 9.0, "centre_eV": -3.45, "lower_mark_eV": -4.8, "upper_mark_eV": -0.9}, "Ge 4s": {"electrons_per_atom": 1.4, "centre_eV": -9.02, "lower_mark_eV": -10.0, "upper_mark_eV": -4.8}, "Ge 4p": {"electrons_per_atom": 3.1, "centre_eV": -3.27, "lower_mark_eV": -5.8, "upper_mark_eV": -0.7}}, "states_at_the_fermi_level_per_eV_per_atom": 0.71, "mean_states_per_eV_per_atom_in_ranges_from_the_fermi_level": {"−1.5 to 0 eV": 1.14, "−0.3 to 0 eV": 0.77, "0 to 0.3 eV": 0.66, "0 to 1.5 eV": 0.5}, "shares_at_the_fermi_level_percent": {"Ni 3d": 42, "Ge 4p": 22, "La 5d": 17, "Pt 5d": 7, "La 4f": 2, "Ge 4s": 2, "the rest": 7}, "states_at_the_fermi_level_per_eV_per_atom_of_its_element": {"La 5d": 0.6, "La 4f": 0.086, "Ni 3d": 0.75, "Pt 5d": 0.53, "Ge 4s": 0.046, "Ge 4p": 0.51}}, "structure": {"cell": {"a": 4.187, "c": 9.803}, "sites": [["La", "2g", 0, 0.5, 0.2517], ["Ni", "1a", 0, 0, 0], ["Ni", "1b", 0.5, 0.5, 0], ["Ni", "2g", 0, 0.5, 0.6381], ["Pt", "1c", 0.5, 0.5, 0.5], ["Ge", "1d", 0, 0, 0.5], ["Ge", "2g", 0, 0.5, 0.8809]], "relaxed_in": "r²SCAN", "starting_structure": "a calculated one from the Alexandria database"}, "ground_state": {"method": "r²SCAN", "program": "our DFT code", "energy_above_hull_meV_per_atom": 60, "magnetic_order": "none"}, "notes_on_the_results": {"notes": ["Within 1.5 eV of the Fermi level the density of states, per eV and atom and averaged over about 0.1 eV, is highest (2.37) at the lower end of that range. Within 1.5 eV of the Fermi level it is lowest (0.36) at +0.75 eV."]}, "run_times": {"this_property": ["Our DFT code, r²SCAN single point with density of states (10 atoms, 324 k-points, 1,792-point k-mesh for the density of states): 37 s on 16 vCPUs (AMD EPYC)."]}}